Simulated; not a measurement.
{"formula": "AgBr", "space_group": "Fm-3m", "property": "sound speeds, the Debye temperature, and rough estimates of the thermal conductivity", "method": {"name": "Christoffel's equation for sound, starting from the crystal as relaxed in SCAN", "program": "VASP 6.6.1", "run_in": "SCAN", "by_quantity": ["Debye temperature, longitudinal speed of sound, transverse speed of sound: SCAN, from the elastic constants"], "in_general": "The elastic constants, from strained cells in the ground state's own method, give the speeds and the Debye temperature. Cahill's model gives the conductivity of a glass, and Slack's formula a rough one for the crystal, with no scattering calculated and the anharmonicity guessed from Poisson's ratio. In our test on 51 measured crystals, with r²SCAN's elastic constants, Slack's was typically off by a factor of 2.6, either way. The ground state's own program gives the stresses. Our own scripts fit the elastic constants to them, and apply the published formulas."}, "structure": {"cell": {"a": 5.768}, "sites": [["Ag", "4a", 0, 0, 0], ["Br", "4b", 0.5, 0.5, 0.5]], "relaxed_in": "SCAN", "starting_structure": "a measured one from the Crystallography Open Database"}, "values": {"longitudinal_sound_speed_of_a_polycrystal_in_km/s": 3.07, "shear_sound_speed_of_a_polycrystal_in_km/s": 1.29, "Debye_mean_of_the_sound_speeds_in_km/s": 1.45, "highest_sound_speed_in_any_direction_in_km/s": 3.23, "lowest_sound_speed_in_any_direction_in_km/s": 1.14, "acoustic_impedance_of_a_polycrystal_in_MRayl": 20.0, "Debye_temperature_from_the_elastic_constants_in_K": 149, "least_lattice_thermal_conductivity_at_300_K_by_Cahill's_model_in_W/(m_K)": 0.37, "lattice_thermal_conductivity_at_300_K_by_Slack's_formula_in_W/(m_K)": 0.8}, "notes_on_the_results": {"notes": ["Sound, from the elastic constants by VASP's SCAN: in a polycrystal 3.07 km/s lengthwise and 1.29 in shear, from a bulk modulus of 47.1 GPa, a shear modulus of 10.8 GPa and a density of 6.50 g/cm³. Its acoustic impedance is 20.0 MRayl.", "The three waves' speeds in km/s are 3.23, 1.14 and 1.14 along a. Over all directions they range from 1.14 to 3.23.", "Debye temperature: 149 K, from a mean speed of 1.45 km/s, which is over the single crystal's directions and weights the slowest waves most.", "Cahill's model gives 0.37 W/(m K) at 300 K for the conductivity that its lattice would have as a glass, which is roughly the least that it could have.", "Slack's formula gives 0.84 W/(m K) at 300 K, for 2 atoms in the primitive cell and a Grüneisen parameter of 2.55, which is only guessed from Poisson's ratio, 0.39. No scattering of phonons was calculated."]}, "run_times": {"this_calculation": ["The learned potential PET-OMat, finite-difference Hessian to precondition DFT's relaxation, 2 runs (2 atoms): 1 s each on 4 vCPUs (AMD EPYC).", "VASP, SCAN relaxation in a fixed cell for the elastic constants, 2 runs (2 atoms, 7×7×7 k-mesh, 1 step): 49 to 52 s each on 4 vCPUs (AMD EPYC).", "Together these used 6.9 vCPU-minutes."]}}